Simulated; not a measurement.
{"formula": "Mn3FeSn2(PO4)6", "space_group": "P1", "property": "band gap", "method": {"name": "HSE06, without phonons or spin–orbit coupling, but for the values that name the coupling", "program": "dft", "known_error": "In our tests on 44 magnetic insulators of 3d metals, HSE06 missed the measured gap, mostly an edge of absorption, by 0.7 eV on average, and was usually too wide."}, "notes": ["The least direct gap is taken within one spin.", "HSE06's band edges were sought on its k-mesh, at points where the ground state's bands lie at or near their edges, and where its own levels pointed to a narrower gap. So a place that symmetry doesn't fix is usually taken from those bands, and is only rough.", "HSE06 can hold up moments and open a false gap in a compound that is really a metal, as many with one d electron or a mixed valence are.", "That is with the moments along c, and is only an estimate, since a magnet's band edges may be other states in the two methods.", "Coordinates of k are in the reciprocal axes of the conventional cell.", "The remaining notes are on the crystal's structure and ground state.", "r²SCAN+U can choose the wrong magnetic order, or give one to a crystal that really has none.", "With a U, an order of the d orbitals can distort a crystal far more than it really does."], "caution": "The crystal's structure or ground state is in some doubt; see the notes after the results.", "structure": {"cell": {"a": 8.388, "b": 8.443, "c": 8.511, "alpha": 61.75, "beta": 62.19, "gamma": 62.35}, "sites": [["Mn", "1a", 0, 0, 0], ["Mn", "1a", 0.1825, 0.2035, 0.182], ["Mn", "1a", 0.4858, 0.5003, 0.4937], ["Fe", "1a", 0.6892, 0.7024, 0.69], ["Sn", "1a", 0.3391, 0.3499, 0.3409], ["Sn", "1a", 0.8407, 0.8522, 0.8445], ["P", "1a", 0.093, 0.7931, 0.403], ["P", "1a", 0.2875, 0.6016, 0.8923], ["P", "1a", 0.4021, 0.1019, 0.7824], ["P", "1a", 0.59, 0.8986, 0.2962], ["P", "1a", 0.7836, 0.4106, 0.0893], ["P", "1a", 0.8837, 0.3063, 0.5938], ["O", "1a", 0.0286, 0.8166, 0.2541], ["O", "1a", 0.086, 0.2948, 0.4446], ["O", "1a", 0.0857, 0.7554, 0.91], ["O", "1a", 0.1598, 0.9466, 0.3666], ["O", "1a", 0.2512, 0.0368, 0.8075], ["O", "1a", 0.251, 0.5898, 0.424], ["O", "1a", 0.2764, 0.4541, 0.0954], ["O", "1a", 0.3206, 0.5218, 0.7523], ["O", "1a", 0.3723, 0.1625, 0.935], ["O", "1a", 0.4228, 0.2607, 0.5796], ["O", "1a", 0.4389, 0.0997, 0.2843], ["O", "1a", 0.4418, 0.6811, 0.8387], ["O", "1a", 0.5124, 0.7449, 0.3462], ["O", "1a", 0.5781, 0.4271, 0.235], ["O", "1a", 0.606, 0.9491, 0.7568], ["O", "1a", 0.6721, 0.8542, 0.4429], ["O", "1a", 0.7317, 0.3512, 0.517], ["O", "1a", 0.7362, 0.9147, 0.0938], ["O", "1a", 0.7595, 0.6153, 0.9346], ["O", "1a", 0.8328, 0.2576, 0.0176], ["O", "1a", 0.8366, 0.4562, 0.6717], ["O", "1a", 0.8991, 0.1033, 0.7422], ["O", "1a", 0.9247, 0.3894, 0.164], ["O", "1a", 0.9394, 0.7704, 0.6047]], "relaxed_in": "r²SCAN+U (U = 1.7 eV on Mn and 2.5 eV on Fe)", "starting_structure": "a calculated one from the Alexandria database"}, "values": {"band_gap_eV": 1.45, "gap_type": "indirect", "valence_top_at": "Γ", "conduction_bottom_at": "zone-boundary point k = (0.5, 0, 0.5)", "least_direct_gap_eV": 1.53, "least_direct_gap_at": "near k = (0.38, 0.13, 0.27)", "band_gap_with_spin_orbit_eV": 1.45, "sizes_of_the_largest_moments_within_atomic_spheres_μB": {"Mn": 4.12, "Fe": 4.0}}, "ground_state": {"method": "r²SCAN+U", "program": "dft", "energy_above_hull_meV_per_atom": 97, "band_gap_eV": 0.38, "band_gap_with_spin_orbit_eV": 0.38, "magnetic_order": "ferrimagnetic"}, "notes_on_the_results": {"notes": ["Both edges belong to the majority spin.", "Spin–orbit coupling doesn't change the gap in r²SCAN+U on this structure, and so is taken not to change HSE06's.", "The remaining notes are on the crystal's structure and ground state.", "The crystal's relaxation began in space group R3 with 36 atoms in the primitive cell, and didn't keep that symmetry."]}, "run_times": {"this_property": ["HSE06 single point with band energies (36 atoms, 3×3×3 k-mesh, bands at 9 k-points, spin-polarised): 1.9 min on 32 vCPUs (AMD EPYC)."]}}